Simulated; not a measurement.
{"material": "amorphous Zr₇₇Y₂₃ oxide", "nominal_atomic_percent": {"O": 65.34, "Y": 7.97, "Zr": 26.69}, "how_its_cells_were_made": "The learned potential PET-MAD-S 1.6 cooled 6 melts of about 100 atoms (starting temperature 3700 to 4400 K) at 97 to 290 K/ps, with its pressure corrected to DFT's, to 45% of their starting temperature, and then to 300 K in a few ps. VASP, in r²SCAN+rVV10 without spin, then relaxed each glass's atoms and volume at 0 K. Springs kept the hot anions from pairing. So fast a quench leaves more disorder than a real glass has, and the composition may really crystallise or unmix.", "cell": "Number 3 of 6. One cell's values scatter about the glass's.", "atoms_in_the_cell": {"O": 66, "Y": 8, "Zr": 27}, "structure": {"method": "A learned potential's quench, last relaxed in r²SCAN+rVV10 by our DFT code.", "cubic_cell_side_angstrom": 10.936, "positions_angstrom": {"O": [[2.34, 10.64, 3.75], [10.85, 5.66, 9.81], [10.48, 10.21, 4.67], [9.14, 8.04, 10.22], [7.13, 9.85, 10.65], [0.29, 7.54, 4.79], [5.33, 5.23, 2.61], [9.83, 9.15, 7.09], [4.96, 2.24, 10.55], [4.37, 10.65, 9.49], [4.74, 0.17, 4.34], [1.83, 9.14, 6.58], [3.51, 3.17, 1.8], [5.6, 2.01, 2.72], [7.56, 3.88, 2.28], [5.37, 8.54, 1.91], [8.5, 4.6, 5.04], [0.93, 6.27, 7.29], [7.26, 1.79, 0.35], [1.39, 5.12, 4.61], [1.63, 1.01, 5.78], [8.16, 1.93, 4.03], [5.57, 5.87, 7.39], [6.09, 4.14, 5.22], [1.64, 4.93, 1.43], [7.63, 9.61, 4.41], [1.7, 2.17, 10.12], [6.76, 8.88, 7.56], [7.09, 0.84, 6.08], [4.28, 1.08, 6.9], [10.36, 3.38, 0.93], [5.81, 7.11, 10.0], [4.74, 4.95, 0.04], [0.02, 7.05, 1.08], [6.73, 1.02, 8.89], [7.29, 6.56, 1.58], [0.99, 8.26, 9.71], [8.71, 7.16, 3.76], [4.87, 3.65, 8.3], [1.27, 9.65, 1.58], [1.51, 0.11, 8.39], [3.43, 7.37, 10.35], [10.36, 3.12, 9.02], [3.19, 6.92, 1.93], [2.3, 3.35, 7.3], [3.46, 7.2, 7.61], [3.31, 3.1, 4.62], [9.48, 9.58, 1.84], [10.74, 4.05, 6.48], [4.0, 0.08, 1.47], [9.26, 6.7, 6.26], [6.58, 6.78, 5.18], [9.75, 5.06, 2.82], [2.43, 5.05, 9.51], [3.61, 8.35, 4.79], [10.06, 10.85, 10.37], [7.31, 4.28, 10.61], [1.49, 1.69, 2.46], [3.75, 5.83, 5.41], [4.45, 9.49, 6.94], [8.11, 6.48, 8.48], [7.69, 3.67, 7.6], [6.99, 10.79, 2.07], [10.09, 1.08, 7.34], [9.86, 1.11, 2.06], [10.61, 2.68, 4.37]], "Y": [[10.21, 7.32, 8.31], [3.14, 5.03, 3.13], [9.23, 5.4, 0.53], [3.35, 9.05, 2.55], [8.82, 2.48, 6.07], [7.55, 8.62, 2.39], [3.46, 1.86, 8.82], [2.88, 9.06, 8.77]], "Zr": [[5.53, 0.29, 0.13], [9.39, 3.0, 2.79], [3.62, 1.45, 2.95], [6.74, 0.58, 3.99], [10.32, 5.64, 4.69], [5.76, 3.47, 1.26], [7.54, 5.55, 6.75], [4.5, 4.04, 6.19], [8.52, 0.3, 0.76], [0.03, 1.27, 9.21], [7.27, 5.49, 3.52], [3.27, 10.58, 5.66], [1.35, 3.04, 5.46], [0.29, 10.54, 6.6], [6.0, 10.87, 7.43], [5.01, 7.59, 6.2], [1.43, 3.04, 0.97], [9.21, 8.54, 5.18], [0.39, 10.86, 2.9], [7.29, 8.19, 9.36], [5.14, 6.74, 1.04], [2.01, 7.08, 5.83], [1.69, 6.41, 0.03], [10.71, 8.85, 0.35], [6.72, 3.01, 9.26], [0.76, 4.43, 8.33], [4.33, 5.79, 9.13]]}}, "density": {"method": "The volume that VASP's r²SCAN+rVV10 gave after the learned potential's quench.", "known_error": "It was 4% from the measured density (root mean square) in 45 oxide glasses and dense films.", "g_per_cm3": 5.37}, "thermal_conductivity": {"method": "Calculated by the harmonic theory of Allen and Feldman, in r²SCAN+rVV10 without spin, by our plane-wave PAW DFT code. That relaxed the cell's atoms again at its volume, to 0.003 eV/Å, and found its force constants by perturbation theory, at 500 eV and Γ. They were interpolated to 4×4×4 wavevectors, with the long-ranged forces of the Born charges. A mode's diffusivity sums its couplings to the others by the heat flux, and we gave that sum's delta function a Gaussian's standard deviation of 1.1 meV, which is four spacings of the lower half of the modes. The modes have Bose–Einstein statistics, and the structure is frozen at every temperature. Anharmonicity, the long free paths of sound waves, any electrons' heat and a film's interfaces are left out.", "known_error": "It usually reads low, and it failed its check on films. For about 55 bulk oxide glasses at room temperature, it gave a median 0.8 of the measured value, and 0.65 to 1.1 for eight in ten. About a quarter of those were measured as diffusivities, which we multiplied by our own heat capacities. For 19 oxide and nitride films the median was 0.8 too, but that range was 0.5 to 1.6, and it predicted the changes between one laboratory's films no better than assuming none. In–Zn and In–Ga–Zn oxides read 0.45 to 0.75, and no oxide of Hf or Zr could be checked. Other temperatures are nearly unchecked, and the cold values can be much lower still, as Si₃N₄'s was at 100 K.", "at_300_k_w_per_m_k": 0.968, "along_x_y_and_z_at_300_k_w_per_m_k": [1.0, 0.966, 0.938], "by_temperature_w_per_m_k": {"100 K": 0.481, "150 K": 0.676, "200 K": 0.812, "250 K": 0.904, "300 K": 0.968, "400 K": 1.05, "500 K": 1.09, "600 K": 1.11}}, "dielectric_response": {"method": "Perturbation theory in r²SCAN+rVV10 by our DFT code, on a shifted 2×2×2 mesh, with the ions' part from the harmonic modes at Γ. One soft mode can dominate that part in a cell.", "known_error": "These weren't themselves checked against measurements. In 356 oxide cells both constants were a median 2% above those of a method in VASP, whose static constant erred by about 25% against measured oxides. That one was 1.6 to 1.8 times too high for five of nine films with much La or Zr, and only 0.4 to 0.6 of the four highest measured constants, those of Nb₂O₅, SrTa₂O₆, LaLuO₃ and a bismuth borate.", "electronic_dielectric_constant": 4.49, "static_dielectric_constant": 22.6, "mean_born_charges_e": {"O": -2.53, "Y": 3.92, "Zr": 5.03}}, "notes_on_the_results": {"remarks": ["5 of the 6 melts showed Bragg peaks at first, and ended amorphous only when cooled again, faster."]}, "run_times": ["r²SCAN+rVV10 relaxation, perturbation theory with a field and Allen–Feldman sums in our DFT code (101 atoms): 541 s on 16 vCPUs (AMD EPYC)."]}